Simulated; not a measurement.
{"formula": "CaAgZnSn2", "space_group": "I-4m2", "property": "plasma frequency and Fermi velocity", "method": {"name": "r²SCAN", "program": "The DFT code and BoltzTraP2 26.3.1", "known_error": "In our tests on 28 metals, its plasma frequencies missed the measured ones by 13% in the median and were mostly too high, most of all in the magnets Fe and FeSn, at 1.7 and 2.6 times the measured."}, "notes": ["BoltzTraP2 interpolated the bands from 161 irreducible k-points. The sums over the Fermi surface are at 300 K, without spin–orbit coupling. The plasma frequency is Drude's, unscreened. All electrons are taken to have one mean free path λ, which isn't calculated. Correlations that make electrons heavier are left out.", "The remaining notes are on the crystal's structure and ground state.", "r²SCAN puts grey tin, the reference for Sn, about 0.1 eV per atom too far below white tin, the metal (against the real difference in Mehl et al., arXiv:2010.07168). So a metal's formation energy can be about 0.1 eV too high for each Sn atom, as our fit to measured intermetallics also finds, with a wide scatter. That changes its energy above the hull only where elemental Sn is a competing phase."], "structure": {"cell": {"a": 4.494, "c": 11.896}, "sites": [["Ca", "2a", 0, 0, 0], ["Ag", "2c", 0, 0.5, 0.25], ["Zn", "2d", 0, 0.5, 0.75], ["Sn", "4e", 0, 0, 0.3827]], "relaxed_in": "r²SCAN", "starting_structure": "a calculated one from the Alexandria database"}, "values": {"plasma_frequency_eV": 4.59, "rms_fermi_velocity_1e5_m_per_s": 9.92, "resistivity_times_mean_free_path_1e-16_ohm_m2": 23.7, "lowest_plasma_frequency_eV": 3.87, "highest_plasma_frequency_eV": 4.92, "resistivity_times_mean_free_path_along_best_axis_1e-16_ohm_m2": 21.1, "resistivity_times_mean_free_path_along_worst_axis_1e-16_ohm_m2": 31.2}, "ground_state": {"method": "r²SCAN", "program": "dft", "energy_above_hull_meV_per_atom": 48, "magnetic_order": "none"}, "notes_on_the_results": {"notes": ["The plasma frequency is 4.92 eV in the ab plane and 3.87 along c, with a root mean square of 4.59. On their own k-mesh, these sums have 0.20 states per eV and atom at the Fermi level.", "The resistivity times λ is 21.1 × 10⁻¹⁶ Ω m² in the ab plane and 31.2 along c, with a harmonic mean of 23.7."]}, "run_times": {"this_property": ["r²SCAN single point with band energies, 3 runs (5 atoms, 400 k-points): from 13 s (bands at 161 k-points) to 18 s (bands at 87 k-points) on 4 vCPUs, summing to 46 s.", "BoltzTraP2, band interpolation and Boltzmann transport, 2 runs (5 atoms, 3 bands): 7 s (161 irreducible k-points) and 8 s (87 irreducible k-points) on 4 vCPUs (AMD EPYC).", "Together these used 4.1 vCPU-minutes."]}}